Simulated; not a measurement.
{"fragment": "CH3NCH", "formula": "C2H4N", "face": "ScSi(010)", "about": "Part of a network of reactions for the thermal atomic layer deposition of ScSi on itself. The slab was cut from the crystal at rev-vdW-DF2's lattice (a = 3.975, b = 9.870, c = 3.658 Å), and is 7.6 Å thick, with its lowest 50% of atoms held and Sc and Si outermost. In rev-vdW-DF2 it had the lowest surface energy of 26 endings of 9 low-index faces that aren't polar, each in its smallest cell, at chemical potentials midway between those of the film's equilibria with its two neighbouring solids. In rev-vdW-DF2's tests of this slab with Cl, CO and an adatom, a finer k-mesh than the energies' moved an energy of adsorption by up to 0.01 eV (0.6%), a wider cell (where the site was the same) by 0.007 eV (0.3%), and more held layers by 0.02 eV (1.1%), where the percentages are of those energies' mean size. Its low work function can bring the program's warning of density in the vacuum, but 7.5 Å more vacuum moved the energies of HN(CH₃)₂, CH₃ and Br by at most 0.001 eV (0.1% of their binding).", "method": "Plane-wave PAW DFT. rev-vdW-DF2 made the structures and vibrations, from starts that learned potentials proposed, and r²SCAN+rVV10, optB88-vdW and RPBE are single points on those structures. optB88-vdW is close kin to rev-vdW-DF2, so their agreement shows little, and RPBE has no dispersion, so it binds large fragments too weakly. A star marks what is adsorbed. Each fragment is alone in its cell on a clean face, where a film that grows is crowded and rough. Energies are electronic, with no zero-point energy unless they say so. The slab is Sc32Si32, with its lowest 32 atoms held, in a cell of 1.16 nm² by 25 Å, with a dipole correction. Its k-mesh is 2×2 shifted for structures and 3×3 for energies, which are extrapolated from a Gaussian smearing of 0.2 eV. Each energy had a search for lower electronic states. rev-vdW-DF2's also tested for a magnet, and the other methods have spin only where it found one. Free molecules and solids were relaxed in rev-vdW-DF2 too, in cells and meshes of their own, and each method has one cutoff for them and the slab. Atoms count as bonded within 1.22 times the sum of their covalent radii plus 0.1 Å, and hollows of different stacking aren't told apart. Wavenumbers are with the slab held still, so by the reduced mass the stretch of a bond to one of its atoms is too low, by up to about half where that atom is much the lighter.", "search": "The learned potential PET-MAD relaxed 112 starts, which were made by docking it at random sites. It then tried 64 changes to the lowest. Another learned potential relaxed 144 more starts. DFT relaxed 4 of the proposed structures.", "known_errors": ["Against 9 binding energies of H, O and small molecules on Ru, Rh and Ir, derived from measurements, the mean absolute error was 0.33 eV (29% of the mean size) in rev-vdW-DF2, 0.49 (43%) in r²SCAN+rVV10, 0.33 (29%) in optB88-vdW and 0.29 (25%) in RPBE. In rev-vdW-DF2, all of them were too strong. RPBE's error is mostly that of NH₃ and two alkanes, which it binds too weakly or not at all. In rev-vdW-DF2, 7 differences between them of over 0.2 eV (0.61 on average) were 25% off, and 100% had the right sign. So rev-vdW-DF2 missed our pass mark (0.2 eV and 25%, with differences under 50% off and 85% right in sign). Trends between faces are barely tested. No measured case had a halogen, a precursor or a large ligand, or was on Mo or a compound.", "A random 75 early fragments were searched again, about three times as hard and from another seed. In rev-vdW-DF2 that found a state over 0.1 eV lower (3% of a mean formation energy) in 6 of them, by at most 0.8 eV. The larger ones among them had had about 50 to 65 starts on PET-MAD, where later ones have 112."], "formation_energy_eV": {"reaction": "2 CH4(g) + NH3(g) → CH3NCH* + 3.5 H2(g)", "rev-vdW-DF2": 1.79, "r²SCAN+rVV10": 2.12, "optB88-vdW": 1.69, "RPBE": 2.84, "range": "1.15 eV, 55% of their mean size (0.43 eV without RPBE)", "signs": "agree"}, "in_rev-vdW-DF2": {"bonded": "C to 2 Sc and 1 Si; N to 2 Sc", "bonds_to_the_slab_Å": {"C1–Si(s)": [1.85], "C1–Sc(s)": [2.58, 2.58], "N3–Sc(s)": [2.23, 2.23]}, "own_bonds_Å": {"C1–H2": 1.12, "C1–N3": 1.43, "N3–C4": 1.46, "C4–H5": 1.11, "C4–H6": 1.11, "C4–H7": 1.1}, "bader_charge_e": -1.78, "bader_charges_e": {"C1": -0.84, "H2": -0.05, "N3": -1.19, "C4": 0.34, "H5": -0.02, "H6": -0.02, "H7": 0.0}, "work_function_eV": {"clean": 2.93, "with_it": 2.89}, "d_band_centre_of_the_bonded_atoms_when_clean_eV": 1.38, "largest_move_of_a_slab_atom_Å": 0.39, "wavenumbers_cm-1": "73 116 170 197 242 299 347 484 639 885 1075 1091 1132 1194 1393 1423 1449 2780 2846 2880 2984", "poses_and_their_eV_above_it_on_the_structures_mesh": [["C to 2 Sc and 1 Si; N to 2 Sc", 0.0], ["C to 2 Sc; N to 1 Sc", 0.11], ["C to 2 Sc; N to 1 Sc", 0.36]], "structure_Å": "C1 0.00 0.00 1.04; H2 -0.61 0.56 1.79; N3 0.98 -0.90 1.56; C4 1.08 -1.00 3.01; H5 0.14 -1.34 3.47; H6 1.34 -0.03 3.47; H7 1.87 -1.72 3.27; Si(s) -0.14 0.13 -0.80; Sc(s) 0.17 -2.41 0.13; Sc(s) 2.42 0.03 0.13"}, "run_times": ["a search for a fragment's poses with the learned potential PET-MAD (71 atoms): 413 s on 16 vCPUs (AMD EPYC).", "relaxations with a learned potential, and not DFT (71 atoms): 25 s on one shared H100.", "rev-vdW-DF2 relaxation of a slab, 5 runs (64 to 71 atoms): 66 to 196 s each on 16 vCPUs (AMD EPYC, Intel Xeon).", "rev-vdW-DF2 single point on a slab, with a search for lower electronic states, 3 runs (64 to 71 atoms): 26 to 266 s each on 16 vCPUs (AMD EPYC, Intel Xeon).", "r²SCAN+rVV10 single point on a slab, with a search for lower electronic states, 2 runs (64 to 71 atoms): 99 to 253 s each on 16 vCPUs (AMD EPYC, Intel Xeon).", "optB88-vdW single point on a slab, with a search for lower electronic states, 2 runs (64 to 71 atoms): 34 to 73 s each on 16 vCPUs (AMD EPYC).", "RPBE single point on a slab, with a search for lower electronic states, 2 runs (64 to 71 atoms): 48 to 54 s each on 16 vCPUs (AMD EPYC, Intel Xeon).", "rev-vdW-DF2 force constants of an adsorbate by finite differences in the DFT code, 2 runs (71 atoms): 194 to 340 s each on 16 vCPUs (AMD EPYC)."]}